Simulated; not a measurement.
{"material": "amorphous Zn₇₅Si₁₇Sn₈ oxide", "nominal_atomic_percent": {"O": 55.56, "Si": 7.56, "Sn": 3.56, "Zn": 33.33}, "how_its_cells_were_made": "The learned potential PET-MAD-S 1.6 cooled 6 melts of about 99 atoms (starting temperature 2500 to 3500 K) at 54 to 77 K/ps, with its pressure corrected to DFT's, to 45% of their starting temperature, and then to 300 K in a few ps. VASP, in r²SCAN+rVV10 without spin, then relaxed each glass's atoms and volume at 0 K. Springs kept the hot anions from pairing. So fast a quench leaves more disorder than a real glass has, and the composition may really crystallise or unmix.", "cell": "Number 2 of 6. One cell's values scatter about the glass's.", "atoms_in_the_cell": {"O": 55, "Si": 8, "Sn": 3, "Zn": 33}, "structure": {"method": "A learned potential's quench, last relaxed in r²SCAN+rVV10 by our DFT code.", "cubic_cell_side_angstrom": 10.793, "positions_angstrom": {"O": [[0.31, 1.31, 5.01], [2.22, 3.19, 3.82], [6.03, 7.31, 3.07], [1.18, 5.0, 0.33], [9.68, 3.51, 4.52], [7.51, 5.74, 5.91], [5.28, 1.71, 7.86], [2.95, 3.85, 9.0], [4.6, 5.08, 4.01], [10.35, 3.3, 1.54], [7.77, 8.74, 6.3], [0.0, 5.68, 3.05], [10.25, 9.61, 5.66], [1.92, 4.38, 6.7], [6.51, 3.96, 8.3], [2.4, 6.68, 4.87], [8.36, 1.66, 9.34], [10.56, 6.3, 6.28], [2.22, 10.08, 5.1], [7.32, 3.43, 0.65], [0.21, 2.78, 9.79], [6.34, 7.52, 8.2], [4.1, 9.16, 3.38], [7.41, 0.98, 1.76], [1.1, 0.06, 0.16], [8.73, 6.14, 0.96], [6.24, 10.47, 4.49], [10.77, 7.74, 10.64], [7.42, 4.81, 3.12], [2.0, 2.56, 0.9], [8.99, 10.51, 3.29], [2.06, 1.22, 7.18], [2.84, 6.9, 2.22], [8.85, 8.09, 8.6], [4.44, 4.13, 6.81], [4.95, 7.92, 5.51], [3.22, 1.19, 9.9], [4.05, 1.21, 4.71], [5.56, 2.52, 2.56], [7.2, 10.19, 8.35], [9.42, 10.47, 0.62], [3.15, 0.56, 1.81], [8.64, 1.27, 5.9], [8.85, 5.16, 8.84], [1.37, 8.58, 7.68], [0.79, 9.02, 2.76], [3.28, 6.35, 7.8], [6.4, 2.92, 5.73], [10.48, 10.67, 8.33], [8.69, 7.41, 4.05], [4.47, 4.46, 0.77], [5.57, 1.67, 10.77], [10.28, 2.96, 7.03], [7.4, 9.15, 1.63], [4.2, 9.77, 7.28]], "Si": [[5.69, 3.12, 7.18], [0.71, 3.44, 0.38], [2.36, 0.99, 0.44], [3.18, 4.73, 7.68], [9.88, 2.29, 5.58], [7.48, 8.67, 7.92], [6.48, 2.16, 1.22], [8.35, 10.46, 1.8]], "Sn": [[4.32, 10.0, 5.29], [4.14, 7.07, 3.77], [0.99, 10.3, 6.76]], "Zn": [[6.89, 7.42, 5.03], [9.97, 4.85, 7.29], [7.17, 5.74, 7.81], [10.73, 6.28, 1.17], [8.67, 4.28, 1.75], [5.95, 9.32, 2.82], [5.98, 1.63, 4.38], [10.77, 10.35, 3.95], [2.45, 9.92, 2.86], [1.24, 2.77, 8.1], [2.94, 5.48, 0.98], [1.18, 7.15, 3.4], [7.88, 7.24, 2.29], [8.06, 3.52, 9.53], [3.6, 2.19, 2.84], [6.39, 4.63, 4.8], [1.6, 6.92, 6.68], [10.14, 0.95, 10.08], [2.83, 4.68, 4.9], [9.11, 5.48, 4.38], [0.44, 3.75, 3.29], [0.18, 9.31, 0.93], [9.58, 7.83, 5.78], [4.51, 7.81, 7.47], [4.2, 3.04, 10.25], [8.15, 10.31, 5.08], [5.7, 4.71, 2.19], [9.01, 6.75, 9.98], [8.75, 0.65, 7.73], [2.25, 1.77, 5.26], [3.69, 0.59, 8.17], [10.71, 8.73, 8.95], [6.51, 0.92, 9.28]]}}, "density": {"method": "The volume that VASP's r²SCAN+rVV10 gave after the learned potential's quench.", "known_error": "It was 4% from the measured density (root mean square) in 45 oxide glasses and dense films.", "g_per_cm3": 4.78}, "thermal_conductivity": {"method": "Calculated by the harmonic theory of Allen and Feldman, in r²SCAN+rVV10 without spin, by our plane-wave PAW DFT code. That relaxed the cell's atoms again at its volume, to 0.003 eV/Å, and found its force constants by perturbation theory, at 500 eV and Γ. They were interpolated to 4×4×4 wavevectors, with the long-ranged forces of the Born charges. A mode's diffusivity sums its couplings to the others by the heat flux, and we gave that sum's delta function a Gaussian's standard deviation of 1.1 meV, which is four spacings of the lower half of the modes. The modes have Bose–Einstein statistics, and the structure is frozen at every temperature. Anharmonicity, the long free paths of sound waves, any electrons' heat and a film's interfaces are left out.", "known_error": "It usually reads low, and it failed its check on films. For about 55 bulk oxide glasses at room temperature, it gave a median 0.8 of the measured value, and 0.65 to 1.1 for eight in ten. About a quarter of those were measured as diffusivities, which we multiplied by our own heat capacities. For 19 oxide and nitride films the median was 0.8 too, but that range was 0.5 to 1.6, and it predicted the changes between one laboratory's films no better than assuming none. In–Zn and In–Ga–Zn oxides read 0.45 to 0.75, and no oxide of Hf or Zr could be checked. Other temperatures are nearly unchecked, and the cold values can be much lower still, as Si₃N₄'s was at 100 K.", "at_300_k_w_per_m_k": 0.721, "along_x_y_and_z_at_300_k_w_per_m_k": [0.762, 0.737, 0.665], "by_temperature_w_per_m_k": {"100 K": 0.44, "150 K": 0.559, "200 K": 0.635, "250 K": 0.686, "300 K": 0.721, "400 K": 0.765, "500 K": 0.789, "600 K": 0.804}}, "dielectric_response": {"method": "Perturbation theory in r²SCAN+rVV10 by our DFT code, on a shifted 2×2×2 mesh, with the ions' part from the harmonic modes at Γ. One soft mode can dominate that part in a cell.", "known_error": "These weren't themselves checked against measurements. In 356 oxide cells both constants were a median 2% above those of a method in VASP, whose static constant erred by about 25% against measured oxides. That one was 1.6 to 1.8 times too high for five of nine films with much La or Zr, and only 0.4 to 0.6 of the four highest measured constants, those of Nb₂O₅, SrTa₂O₆, LaLuO₃ and a bismuth borate.", "electronic_dielectric_constant": 3.44, "static_dielectric_constant": 11.8, "mean_born_charges_e": {"O": -1.91, "Si": 3.17, "Sn": 3.63, "Zn": 2.08}}, "run_times": ["r²SCAN+rVV10 relaxation, perturbation theory with a field and Allen–Feldman sums in our DFT code (99 atoms): 505 s on 16 vCPUs (AMD EPYC)."]}